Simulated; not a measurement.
{"formula": "Ag3Bi", "space_group": "P6_3/mmc", "property": "band gap", "method": {"name": "HSE06, without phonons or spin–orbit coupling, but for the values that name the coupling", "program": "dft", "known_error": "In our tests HSE06 closed several narrow gaps, of up to 0.3 eV, and an optical one of 0.75 eV. A zero can also be false where the real crystal has a lower symmetry."}, "structure": {"cell": {"a": 6.264, "c": 4.835}, "sites": [["Ag", "6h", 0.8447, 0.6894, 0.25], ["Bi", "2c", "1/3", "2/3", 0.25]], "relaxed_in": "r²SCAN", "starting_structure": "a calculated one from the Alexandria database"}, "values": {"band_gap_eV": 0.0, "band_gap_with_spin_orbit_eV": 0.0}, "ground_state": {"method": "r²SCAN", "program": "dft", "energy_above_hull_meV_per_atom": 81, "band_gap_eV": 0.0, "band_gap_with_spin_orbit_eV": 0.0, "magnetic_order": "none"}, "notes_on_the_results": {"notes": ["When HSE06 is made self-consistent with spin–orbit coupling, there is still no gap."]}, "run_times": {"this_property": ["HSE06 single point with band energies (8 atoms, 150 k-points, bands at 10 k-points): 46 s on 16 vCPUs (AMD EPYC).", "r²SCAN+SOC single point with band energies (8 atoms, 189 k-points, with a search for the band edges over many further k-points): 12 s on 16 vCPUs (AMD EPYC).", "HSE06+SOC single point with band energies (8 atoms, 150 k-points, bands at 3 k-points): 5.0 min on 32 vCPUs (AMD EPYC).", "Together these used 2.9 vCPU-hours."]}}